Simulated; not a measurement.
{"step": "Mo(NH3)(CO)4* → Mo(NH3)(CO)3* + CO*", "face": "β-Mo₂N(001)", "about": "Part of a network of reactions for the thermal atomic layer deposition of Mo2N on itself. The slab was cut from the crystal at rev-vdW-DF2's lattice (a = 4.244, c = 7.987 Å), and is 10.3 Å thick, with its lowest 67% of atoms held and Mo and N outermost. In rev-vdW-DF2 it had the lowest surface energy of 12 endings with the film's own formula, of 8 low-index faces that aren't polar, each in its smallest cell. In rev-vdW-DF2's tests of this slab with Cl, CO and an adatom, a finer k-mesh than the energies' moved an energy of adsorption by up to 0.03 eV (1.3%), a wider cell (where the site was the same) by 0.01 eV (0.4%), and more held layers by 0.01 eV (0.6%), where the percentages are of those energies' mean size. In rev-vdW-DF2 3.5% of the bulk crystal's phonon modes are imaginary, down to 125i cm⁻¹, so it may distort, though this slab didn't. By that functional's static energies this ending would take up more N wherever the film is stable, so a lone fragment here binds to a face that would probably be partly covered. Vibrations are taken on a rigid slab, so by the reduced mass the stretch of a bond to one of its N, other than H's, can be a quarter or more too low. The film is taken to be this form of the crystal, though it may grow in another, or be amorphous.", "method": "Plane-wave PAW DFT in our DFT code. rev-vdW-DF2 made the structures and vibrations, from starts that learned potentials proposed, and r²SCAN+rVV10, optB88-vdW and RPBE are single points on those structures. optB88-vdW is close kin to rev-vdW-DF2, so their agreement shows little, and RPBE has no dispersion, so it binds large fragments too weakly. A star marks what is adsorbed. Each fragment is alone in its cell on a clean face, where a film that grows is crowded and rough. Energies are electronic, with no zero-point energy unless they say so. The slab is Mo108N54, with its lowest 108 atoms held, in a cell of 1.62 nm² by 27.5 Å, with a dipole correction. Its k-mesh is 2×2 shifted for structures and 2×2 shifted for energies, which are extrapolated from a Gaussian smearing of 0.2 eV. Each energy had a search for lower electronic states. rev-vdW-DF2's also tested for a magnet, and the other methods have spin only where it found one. Wavenumbers are with the slab held still, so by the reduced mass the stretch of a bond to one of its atoms is too low, by up to about half where that atom is much the lighter. Reactants and products are each at their lowest found, and apart, from runs that aren't among those timed here. Atoms count as bonded within 1.22 times the sum of their covalent radii plus 0.1 Å, and hollows of different stacking aren't told apart.", "search": "The learned potential PET-MAD began 18 scans and 40 guesses with the bonds half made, and refined the lowest, which it also tried at 24 other places. Another learned potential climbed from 32 copies of the lowest tops. DFT tried 4 of the lowest paths, and a lower one may exist. Moves between sites and conformers are taken to be faster than the step. One calculator jumped between all these structures, which is the likely cause of any warning on its trajectory's energy.", "known_errors": ["Against 15 barriers of small molecules on Ru, Rh, Ir and NiAl, derived from measurements (three are those of functionals that match molecular beams, one of them RPBE), the mean absolute error was 0.41 eV (46% of the mean size) in rev-vdW-DF2, 0.50 (55%) in r²SCAN+rVV10, 0.35 (39%) in optB88-vdW and 0.16 (18%) in RPBE. On average rev-vdW-DF2 put the 7 from the gas 0.56 eV (77%) too low, the 5 splittings on the surface 0.29 eV (31%) too low and the 3 recombinations 0.28 eV (22%) too high. In rev-vdW-DF2, 29 differences between them of over 0.2 eV (0.87 on average) were 58% off, and 86% had the right sign. So rev-vdW-DF2 missed our pass mark (0.2 eV and 25%, with differences under 50% off and 85% right in sign). RPBE met it. Trends between faces are barely tested. No measured case had a halogen, a precursor or a large ligand, or was on Mo or a silicide.", "In all 26 whole reactions that were checked against tabulated enthalpies (of metal halides, carbonyls and RuO₄), all four methods put the way from the gaseous precursor to the film too far uphill, by a mean 1.6 to 1.9 eV a molecule (47% to 57% of the mean size). Their spread doesn't show this error, and how it's shared among the steps is unknown.", "A random 162 steps were searched again on PET-MAD alone, about three times as hard and from another seed. In rev-vdW-DF2 its top was over 0.1 eV lower (about 14% of a typical barrier) in 24, and that much higher in 11. Only 10 of the lower ones were converged saddles that lead to the products, and those were at most 0.5 eV lower.", "As a test of the program alone, VASP made r²SCAN+rVV10 single points on the same structures for 1099 steps of smaller fragments without spin. Its barriers differed from our DFT code's by a mean 0.004 eV (0.6% of their mean size), and by at most 0.03."], "outcome": "On the lowest proposed path DFT couldn't converge this step's saddle, so the barrier is only an estimate, which may be too high or too low. The top is no stationary point: DFT relaxed it with its reacting coordinates held where PET-MAD's path was highest, and with springs on any other bond within the adsorbate that was about to part. ", "reaction_energy_eV": {"rev-vdW-DF2": -0.3, "r²SCAN+rVV10": -0.29, "optB88-vdW": -0.2, "RPBE": 0.11, "range": "0.41 eV, 182% of their mean size (0.10 eV without RPBE)", "signs": "differ, but only by RPBE's"}, "in_rev-vdW-DF2": {"apart": {"Mo(NH3)(CO)4*": "Mo to 4 Mo and 1 N; C to 3 Mo (×2); O to 2 Mo (×2)", "Mo(NH3)(CO)3*": "Mo to 4 Mo and 1 N; C to 2 Mo (×2); O to 2 Mo (×2); C to 1 Mo", "CO*": "C to 4 Mo; O to 1 Mo"}, "at_the_top": {"bonds_to_the_slab_Å": {"Mo1–N(s)": [2.18], "Mo1–Mo(s)": [2.77, 2.88, 3.13, 3.31], "C6–Mo(s)": [2.1, 2.13], "O7–Mo(s)": [2.18, 2.35], "C8–Mo(s)": [2.13, 2.14, 2.7], "O9–Mo(s)": [2.18, 2.36]}, "own_bonds_Å": {"Mo1–C2": 1.99, "C2–O3": 1.18, "Mo1–C4": 2.0, "C4–O5": 1.16, "Mo1–C6": 2.48, "C6–O7": 1.34, "Mo1–C8": 2.22, "C8–O9": 1.34, "Mo1–N10": 2.29}, "bader_charge_e": -1.91, "bader_charges_e": {"Mo1": 1.29, "C2": 0.61, "O3": -1.15, "C4": 0.79, "O5": -1.11, "C6": -0.15, "O7": -1.11, "C8": -0.09, "O9": -1.1, "N10": -1.04}, "work_function_eV": {"clean": 4.16, "with_it": 4.16}, "d_band_centre_of_the_bonded_atoms_when_clean_eV": -0.31, "largest_move_of_a_slab_atom_Å": 0.3, "wavenumbers_cm-1": "35 44 57 69 101 110 133 140 151 188 233 244 267 327 334 359 375 398 414 430 440 444 463 475 490 504 536 605 628 1065 1096 1179 1593 1602 1811 1939 3326 3426 3452"}}, "notes": ["Whatever has over nine atoms other than H is in a wider cell than the rest. Each energy is taken against its own cell's clean slab."], "run_times": ["a search for a fragment's poses with the learned potential PET-MAD (175 atoms): 3,369 s on 16 vCPUs (Intel Xeon).", "a search for a step's saddles with the learned potential PET-MAD (175 atoms): 4,456 s on 16 vCPUs (AMD EPYC).", "rev-vdW-DF2 search for a saddle and its ends in our DFT code, with the learned potential PET-MAD choosing the steps, 2 runs (175 atoms): 2,972 to 11,568 s each on 16 vCPUs (AMD EPYC, Intel Xeon).", "rev-vdW-DF2 relaxation of a slab in our DFT code (162 atoms): 446 s on 16 vCPUs (Intel Xeon).", "rev-vdW-DF2 single point on a slab in our DFT code, with a search for lower electronic states, 3 runs (162 to 175 atoms): 73 to 807 s each on 16 vCPUs (AMD EPYC, Intel Xeon).", "r²SCAN+rVV10 single point on a slab in our DFT code, with a search for lower electronic states, 2 runs (162 to 175 atoms): 229 to 490 s each on 16 vCPUs (AMD EPYC, Intel Xeon).", "optB88-vdW single point on a slab in our DFT code, with a search for lower electronic states, 2 runs (162 to 175 atoms): 88 to 127 s each on 16 vCPUs (Intel Xeon).", "RPBE single point on a slab in our DFT code, with a search for lower electronic states, 2 runs (162 to 175 atoms): 68 to 96 s each on 16 vCPUs (AMD EPYC, Intel Xeon).", "searches for saddles and their ends with a learned potential, and not DFT (175 atoms): 43 s on one shared H100.", "rev-vdW-DF2 force constants of an adsorbate by finite differences in our DFT code, 3 runs (175 atoms): 1,208 to 3,884 s each on 16 vCPUs (AMD EPYC, Intel Xeon)."]}